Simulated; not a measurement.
{"formula": "LaAuGe3", "space_group": "I4mm", "property": "plasma frequency and Fermi velocity", "method": {"name": "r²SCAN", "program": "The DFT code and BoltzTraP2 26.3.1", "known_error": "In our tests on 28 metals, its plasma frequencies missed the measured ones by 13% in the median and were mostly too high, most of all in the magnets Fe and FeSn, at 1.7 and 2.6 times the measured."}, "notes": ["BoltzTraP2 interpolated the bands from 180 irreducible k-points. The sums over the Fermi surface are at 300 K, without spin–orbit coupling. The plasma frequency is Drude's, unscreened. All electrons are taken to have one mean free path λ, which isn't calculated. Correlations that make electrons heavier are left out."], "structure": {"cell": {"a": 4.722, "c": 9.553}, "sites": [["La", "2a", 0, 0, 0], ["Au", "2a", 0, 0, 0.3675], ["Ge", "2a", 0, 0, 0.632], ["Ge", "4b", 0, 0.5, 0.2487]], "relaxed_in": "r²SCAN", "starting_structure": "a calculated one from the Alexandria database"}, "values": {"plasma_frequency_eV": 5.21, "rms_fermi_velocity_1e5_m_per_s": 7.33, "resistivity_times_mean_free_path_1e-16_ohm_m2": 15.1, "lowest_plasma_frequency_eV": 2.9, "highest_plasma_frequency_eV": 6.04, "resistivity_times_mean_free_path_along_best_axis_1e-16_ohm_m2": 11.6, "resistivity_times_mean_free_path_along_worst_axis_1e-16_ohm_m2": 37.5}, "ground_state": {"method": "r²SCAN", "program": "dft", "energy_above_hull_meV_per_atom": 102, "magnetic_order": "none"}, "notes_on_the_results": {"notes": ["The plasma frequency is 6.04 eV in the ab plane and 2.90 along c, with a root mean square of 5.21. On their own k-mesh, these sums have 0.41 states per eV and atom at the Fermi level.", "The resistivity times λ is 11.6 × 10⁻¹⁶ Ω m² in the ab plane and 37.5 along c, with a harmonic mean of 15.1."]}, "run_times": {"this_property": ["r²SCAN single point with band energies, 3 runs (5 atoms, 400 k-points): from 12 s (bands at 84 k-points) to 28 s (bands at 320 k-points) on 4 vCPUs (AMD EPYC), summing to 57 s.", "BoltzTraP2, band interpolation and Boltzmann transport, 2 runs (5 atoms, 4 bands): 11 s (180 irreducible k-points) and 13 s (84 irreducible k-points) on 4 vCPUs (AMD EPYC).", "Together these used 5.4 vCPU-minutes."]}}